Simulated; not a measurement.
{"formula": "Rb3LiNp3Se8", "space_group": "R-3m", "property": "Bader charges", "method": {"name": "r²SCAN+rVV10, with Bader's analysis of the density", "program": "our DFT code", "known_error": "In our tests on over 100 crystals, our DFT code's and VASP's mean charges of an element differed by 0.01 e in the median, and by about 0.3 e at most, in perchlorates, where our DFT code's match a calculation with all the electrons."}, "notes": ["Sites are numbered by element in the order of the structure's list, and are given only where an element's atoms differ by 0.05 e or more.", "A Bader charge is not an oxidation state: in a salt it's usually smaller, and in an alloy it also counts how the atoms share the space.", "Our own script averages the atoms' charges, and gives any maximum of the density on a bond between two like atoms of a non-metal or metalloid to those atoms.", "The values leave out spin–orbit coupling.", "The remaining notes are on the crystal's structure and ground state.", "A partly filled 5f shell has several states in r²SCAN, and a calculation can end in one that is up to 0.1 eV per atom above the lowest, with another gap and another ranking of the magnetic orders.", "The ground state's moments on neptunium are the spins alone, without the orbital moments that spin–orbit coupling brings. The real moments on neptunium, and their order, may be quite different, or they may vanish.", "r²SCAN puts the filled 5f levels of neptunium too high and the empty ones too low, so the real gap may be much wider than r²SCAN's.", "r²SCAN+rVV10 can choose the wrong magnetic order, or give one to a crystal that really has none."], "values": {"mean_charges_e": {"Rb": 0.81, "Li": 0.91, "Np": 1.91, "Se": -1.13}, "charges_of_unlike_sites_e": {"Se1": -1.18, "Se2": -1.12}, "mean_basin_volumes_Å3": {"Rb": 29.3, "Li": 4.3, "Np": 20.4, "Se": 39.0}}, "structure": {"cell": {"a": 8.35, "c": 23.711}, "sites": [["Rb", "9d", 0.5, 0, 0.5], ["Li", "3a", 0, 0, 0], ["Np", "9e", 0.5, 0, 0], ["Se", "6c", 0, 0, 0.266], ["Se", "18h", 0.1609, 0.8391, 0.6033]], "relaxed_in": "r²SCAN+rVV10", "starting_structure": "a calculated one from the Alexandria database"}, "ground_state": {"method": "r²SCAN+rVV10", "program": "our DFT code", "energy_above_hull_meV_per_atom": 54, "magnetic_order": "antiferromagnetic"}, "notes_on_the_results": {"notes": ["The basins leave out 2% of the cell, where the density is under 0.001 electrons per bohr³."]}, "run_times": {"this_property": ["Our DFT code, r²SCAN+rVV10 single point with Bader charges (30 atoms, 48 k-points, spin-polarised): 5.7 min on 16 vCPUs (Intel Xeon)."]}}